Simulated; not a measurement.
{"formula": "Zr5Mn", "space_group": "C2/m", "property": "relaxed structure and formation energy", "method": {"name": "r²SCAN", "program": "dft", "known_error": "On magnetic metals in our tests, it missed measured formation enthalpies by 0.08 eV per atom and volumes by 2% on average. Its competing phases and elements may have used any of our builds. Put on one zero, their energies agreed within 0.13 meV per atom in nine of ten, but about one magnetic run in fifty ended in another state."}, "notes": ["A learned potential took the relaxation's first steps, and DFT finished it. No distortion of lower symmetry was looked for, except any that an order of spins or orbitals brings, so the crystal may be unstable against one.", "The hull is built from a list of measured and predicted phases of these elements, in the same method. Most of those were relaxed by a learned potential and then loosely by DFT, which in a few left the potential's cell as it was.", "In our tests the cohesive energies of 22 transition metals missed by 0.4 eV per atom on average, and a compound carries its elements' errors in proportion.", "The states at the Fermi level are averaged over about 0.1 eV.", "A label such as Zr1 counts that element's sites, in the structure's order.", "The formation energy is relative to ω-Zr (lower in r²SCAN than its usual form) and antiferromagnetic δ-Mn (lower in r²SCAN than its usual form).", "r²SCAN can give a metal moments that are too large, or that the real one lacks, and can choose the wrong order."], "values": {"formation_energy_eV_per_atom": 0.077, "energy_above_hull_meV_per_atom": 119, "cohesive_energy_eV_per_atom": 5.2, "band_gap_eV": 0.0, "states_at_fermi_level_per_eV_per_atom": 1.32, "unenhanced_sommerfeld_coefficient_mJ_per_K2_per_mol_of_atoms": 3.12, "density_g_per_cm3": 6.52, "volume_Å3_per_atom": 21.69, "magnetic_order": "ferromagnetic", "kind_of_order_is_decided_in_this_method": true, "net_moment_μB_per_formula_unit": 1.61, "dimensions_of_bonding": 3, "is_polar": false, "nearest_neighbours_Å": {"Zr–Mn": 2.85, "Zr–Zr": 3.01}, "neighbours": {"Zr1": "12 Zr at 3.07 to 3.47 Å", "Zr2": "2 Mn at 2.98 Å and 11 Zr at 3.14 to 3.47 Å", "Zr3": "2 Mn at 2.85 Å and 10 Zr at 3.01 to 3.47 Å", "Mn": "8 Zr (4 at 2.85 and 4 at 2.98 Å) [cube]"}, "shortest_distances_of_other_pairs_Å": {"Mn–Mn": 3.47}, "lowest_mixture_of_other_formulas": [{"formula": "Zr", "share_of_atoms": 0.75}, {"formula": "ZrMn2", "space_group": "P6_3/mmc", "share_of_atoms": 0.25, "formation_energy_eV_per_atom": -0.171, "structure_is_from": "the Materials Project"}], "energy_above_that_mixture_meV_per_atom": 119}, "structure": {"cell": {"a": 11.102, "b": 3.466, "c": 7.196, "beta": 109.93}, "sites": [["Zr", "2a", 0, 0, 0], ["Zr", "4i", 0.3294, 0, 0.1824], ["Zr", "4i", 0.3491, 0, 0.6454], ["Mn", "2c", 0, 0, 0.5]], "relaxed_in": "r²SCAN", "before_relaxation": {"source": "a calculated one from the Alexandria database", "space_group": "C2/m", "cell": {"a": 10.927, "b": 3.294, "c": 7.403, "beta": 109.38}, "sites": [["Zr", "2a", 0, 0, 0], ["Zr", "4i", 0.3293, 0, 0.1904], ["Zr", "4i", 0.3628, 0, 0.6357], ["Mn", "2c", 0, 0, 0.5]]}}, "notes_on_the_results": {"notes": ["Another structure of this formula, one from Alexandria in space group Cmmm, lies 5 meV per atom below the crystal, which counts as a tie, and its volume is about 3% smaller."]}, "run_times": {"relaxation_and_ground_state": ["The learned potential PET-OMat, first guess at the structure, which DFT may not use (6 atoms): 9 s on 4 vCPUs (AMD EPYC).", "r²SCAN single point, 5 runs (6 atoms): from 6 s (288 k-points, light settings) to 38 s (800 k-points) on 4 vCPUs, summing to 87 s.", "r²SCAN single point, 16 runs (spin-polarised): from 8 s (12 atoms, 120 k-points, light settings) to 66 s (24 atoms, 72 k-points, light settings) on 16 vCPUs, summing to 6.2 min.", "r²SCAN relaxation, 5 runs: from 5 s (6 atoms, 375 k-points, 6 steps) to 50 s (6 atoms, 288 k-points, spin-polarised, 9 steps) on 16 vCPUs, summing to 1.7 min.", "r²SCAN single point, 8 runs (6 atoms, spin-polarised, light settings): from 17 s (240 k-points) to 78 s (288 k-points) on 4 vCPUs, summing to 6.5 min.", "r²SCAN single point with band energies (6 atoms, 800 k-points, bands at 451 k-points, spin-polarised): 20 s on 16 vCPUs (AMD EPYC).", "Together these used 2.7 vCPU-hours."]}}